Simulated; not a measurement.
{"formula": "Mo2Se3S", "space_group": "P3m1", "property": "Seebeck coefficient against doping and temperature", "of": {"carriers": "holes"}, "method": {"name": "Boltzmann equation at a constant relaxation time, on r²SCAN's bands with spin–orbit coupling and without rVV10", "program": "The DFT code and BoltzTraP2 26.3.1", "known_error": "In our tests on 18 doped crystals with gaps under 1 eV in r²SCAN, it missed 76 measured coefficients by 24 μV/K in the median, and nine in ten by under 100. Our checks add no k-points between the lines that a note describes, so a value can occasionally be off by several times what they show, above all where many bands cross near an edge, as in a supercell."}, "notes": ["Each mass is that of one parabolic band with as many holes and the same conductivity or Seebeck coefficient. Those are of the holes alone, and count the undoped crystal's own among them.", "While one sign of carrier conducts, the coefficient depends on how the relaxation time changes with energy, and not on its length. The second set of values has scattering in proportion to the density of states, which in doped crystals missed measurements by more, nearly always falling short, and sometimes had the wrong sign.", "Doping only moves the Fermi level in the static crystal's bands, which is crude at 10²¹ per cm³. Phonon drag and polarons are left out, and whether the crystal can be so doped or so heated isn't calculated."], "caution": "Some of these results are doubtful; see the notes after them.", "structure": {"cell": {"a": 3.271, "c": 12.923}, "sites": [["Mo", "1a", 0, 0, 0], ["Mo", "1b", "1/3", "2/3", 0.4902], ["Se", "1a", 0, 0, 0.361], ["Se", "1a", 0, 0, 0.6193], ["Se", "1b", "1/3", "2/3", 0.8699], ["S", "1b", "1/3", "2/3", 0.117]], "relaxed_in": "r²SCAN+rVV10", "starting_structure": "a calculated one from the Open Quantum Materials Database"}, "values": {"net_doping_per_cm3": [1e+18, 1e+19, 1e+20, 1e+21], "seebeck_coefficient_microvolt_per_K": {"300 K": [484, 289, 115, 37], "600 K": [571, 376, 189, 76], "900 K": [167, 421, 247, 112]}, "seebeck_coefficient_with_scattering_by_density_of_states_microvolt_per_K": {"300 K": [436, 243, 81, 11], "600 K": [525, 330, 147, 16], "900 K": [369, 373, 188, 33]}, "seebeck_coefficient_by_axis_microvolt_per_K": {"a": {"300 K": [490, 295, 124, 36], "600 K": [581, 387, 199, 72], "900 K": [185, 429, 253, 106]}, "c": {"300 K": [460, 263, 69, 149], "600 K": [509, 312, 111, 193], "900 K": [19, 346, 178, 200]}}, "conductivity_over_relaxation_time_1e18_per_ohm_m_s": {"300 K": [0.03, 0.29, 2.8, 23], "600 K": [0.027, 0.27, 2.6, 23], "900 K": [0.06, 0.26, 2.5, 22]}, "conductivity_over_relaxation_time_by_axis_1e18_per_ohm_m_s": {"a": {"300 K": [0.035, 0.35, 3.5, 34], "600 K": [0.035, 0.35, 3.5, 33], "900 K": [0.08, 0.35, 3.4, 31]}, "c": {"300 K": [0.018, 0.17, 1.3, 1.0], "600 K": [0.012, 0.11, 0.87, 2.4], "900 K": [0.02, 0.079, 0.63, 3.5]}}, "undoped_seebeck_coefficient_microvolt_per_K": {"600 K": -153, "900 K": -103}, "undoped_seebeck_coefficient_with_scattering_by_density_of_states_microvolt_per_K": {"600 K": 263, "900 K": 223}, "undoped_seebeck_coefficient_by_axis_microvolt_per_K": {"a": {"600 K": -173, "900 K": -82}, "c": {"600 K": null, "900 K": -259}}, "undoped_conductivity_over_relaxation_time_1e18_per_ohm_m_s": {"600 K": 0.0021, "900 K": 0.056}, "undoped_conductivity_over_relaxation_time_by_axis_1e18_per_ohm_m_s": {"a": {"600 K": 0.0028, "900 K": 0.074}, "c": {"600 K": 0.00067, "900 K": 0.02}}, "undoped_carriers_of_each_sign_per_cm3": {"600 K": 3.4e+16, "900 K": 1e+18}, "fermi_level_below_the_valence_band_top_eV": {"300 K": [-0.08, -0.02, 0.07, 0.35], "600 K": [-0.22, -0.1, 0.04, 0.33], "900 K": [-0.34, -0.2, 0.0, 0.31]}, "conductivity_mass_in_electron_masses": {"300 K": [0.95, 0.96, 1.0, 1.2], "600 K": [1.0, 1.0, 1.1, 1.2], "900 K": [1.1, 1.1, 1.1, 1.3]}, "seebeck_mass_in_electron_masses": {"300 K": [0.93, 0.93, 0.92, 1.2], "600 K": [0.93, 0.93, 0.94, 1.3], "900 K": [1.0, 1.0, 1.0, 1.4]}, "highest_power_factor_over_relaxation_time_1e10_W_per_m_K2_s": {"300 K": 3.8, "600 K": 13, "900 K": 27}, "doping_at_that_power_factor_per_cm3": {"300 K": 6e+19, "600 K": 1e+21, "900 K": 1e+21}, "seebeck_coefficient_at_that_power_factor_microvolt_per_K": {"300 K": 146, "600 K": 76, "900 K": 112}, "with_a_coefficient_of_at_least_100_microvolt_per_K": {"highest_power_factor_over_relaxation_time_1e10_W_per_m_K2_s": {"600 K": 10}, "doping_at_that_power_factor_per_cm3": {"600 K": 4e+20}, "seebeck_coefficient_at_that_power_factor_microvolt_per_K": {"600 K": 100}}, "gap_of_these_bands_eV": 0.84}, "ground_state": {"method": "r²SCAN+rVV10", "program": "dft", "energy_above_hull_meV_per_atom": 7, "magnetic_order": "none"}, "notes_on_the_results": {"notes": ["The undoped crystal's own electrons and holes change the coefficient by 10 μV/K or more up to 10¹⁹ per cm³ at 900 K, and the second set's often at heavier doping and lower temperature too. Those values hang on the gap, and on giving electrons and holes the same relaxation time. r²SCAN usually makes a gap too narrow. HSE06 gives these bands a gap of 1.19 eV.", "The bands have a gap of 0.84 eV, against a gap of 0.86 eV without spin–orbit coupling.", "The sums count the calculated bands' states within 1.2 eV of the band edges, with BoltzTraP2's limit on the Fermi function's argument (fd._FD_XMAX) set to 60. For the second set, our script finds the mean squared velocity at each energy in bins of 0.005 meV, on up to eight randomly shifted k-meshes.", "BoltzTraP2 interpolated the bands from 399 k-points that symmetry leaves distinct, and misses further points near the edges by about 1 meV. The crystal's lattice planes lie up to 12.9 Å apart, so each k-point near a band edge was put on a line of 12 across the zone, at right angles to those planes. As a check, the sums were repeated with lines of half as many, and with a Fourier series that is smoother from one line to the next, each time with other random shifts. That changes the given tables of Seebeck coefficients and conductivities by 2% or less, with a coefficient's size taken as at least 86 μV/K and at most 500. Any that it changes by over 5%, or doesn't give, is null, as is an axis's coefficient wherever its conductivity is. So is any mass or power factor that rests on one, or itself changes by over 10%, or whose best doping isn't settled.", "The undoped values hang on the gap, and the coefficient above all on the assumption that electrons and holes have the same relaxation time. At 600 and 900 K the two sets disagree even in its sign, so the bands alone don't settle it. At 600 K they hold only for a perfect crystal, since a real one's defects can outnumber so few carriers. At 300 K so few carriers cross the gap that they aren't given.", "The values without an axis are for grains of all orientations side by side. It can conduct under 5% as well along c as it does at best, so the coefficient there is of little use, and a few carriers of the other sign can set it.", "The highest power factor is sought among the dopings of 10¹⁷ to 10²¹ per cm³ that give the coefficient the carriers' own sign, and leave the Fermi level within 0.5 eV of the gap. At 600 and 900 K it is still rising at one of those limits. At 600 K its coefficient is under 100 μV/K in size, so the carriers' own conduction of heat would leave a poor thermoelectric.", "The remaining notes are on the crystal's structure and ground state.", "At its size, the gap in r²SCAN+rVV10 is typically 20 to 40% too narrow, by our tests, and can be under half the real one."]}, "run_times": {"this_property": ["r²SCAN single point, 2 runs (6 atoms): 4 s (98 k-points) and 7 s (432 k-points) on 4 vCPUs (AMD EPYC).", "r²SCAN single point with band energies, 2 runs (6 atoms, 225 k-points): 5 s (bands at 12 k-points) and 13 s (bands at 123 k-points) on 4 vCPUs (AMD EPYC).", "r²SCAN+SOC single point with band energies, 2 runs (6 atoms, 225 k-points): 13 s (bands at 50 k-points) and 24 s (bands at 125 k-points) on 16 vCPUs (AMD EPYC).", "r²SCAN+SOC single point with band energies, 3 runs (6 atoms, 225 k-points): from 26 s (bands at 15 k-points) to 97 s (bands at 128 k-points) on 4 vCPUs, summing to 3.1 min.", "BoltzTraP2, band interpolation and Boltzmann transport, 3 runs (6 atoms, 14 bands): from 22 s to 29 s (both of those: 399 irreducible k-points) on 4 vCPUs (AMD EPYC), summing to 79 s.", "Together these used 30 vCPU-minutes."]}}